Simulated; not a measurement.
{"formula": "CaMg2Ga2N4", "space_group": "Cm", "property": "surface energy and band edges", "of": {"face": "(1 0 0)", "terminations": ["half a plane of Ca, with N at 0.51 Å beneath it as cut", "half a plane of Ca, with N at 1.06 Å beneath it as cut"]}, "method": {"name": "r²SCAN on a slab, with HSE06 for the band edges that are marked so", "program": "dft", "known_error": "We haven't tested such a face's values against measurement."}, "notes": ["The surface stress is rough: in our test on one face of a metal, it went from 0.8 to 1.9 N/m with the mesh and the thickness.", "The cut leaves half of one plane on each side, and a face that ends in a whole plane can have very different values.", "The cut breaks 11.2 Ca–N (2.58 to 2.66 Å), 3.7 Ga–N (1.96 Å) and 3.7 Mg–N (2.04 Å) bonds per nm², for the two new faces together.", "The slab's two sides differ, so its energy and stress are their means, and any pair of numbers is in the order of the terminations.", "The slab is bare and stoichiometric. A learned potential (PET-OMat) chose its cut and starting positions, from which r²SCAN relaxed it, with its middle held. A reconstruction may have been missed.", "The remaining notes are on the crystal's structure and ground state.", "The gap in r²SCAN is typically 20 to 30% too narrow, by our tests."], "caution": "Some of these results are doubtful; see the notes after them.", "values": {"mean_surface_energy_J_per_m2": 1.62, "ionisation_energy_eV": null, "electron_affinity_eV": null, "mean_tensile_surface_stress_averaged_over_directions_N_per_m": 1.1, "outer_atoms_move_out_from_slab_middle_A": [{"Ca": -0.07}, {"Ca": -0.24}]}, "structure": {"cell": {"a": 11.35, "b": 3.291, "c": 8.157, "beta": 132.48}, "sites": [["Ca", "2a", 0, 0, 0], ["Mg", "2a", 0.2049, 0, 0.8536], ["Mg", "2a", 0.6699, 0, 0.4882], ["Ga", "2a", 0.4126, 0, 0.6173], ["Ga", "2a", 0.8525, 0, 0.2175], ["N", "2a", 0.2808, 0, 0.6911], ["N", "2a", 0.4386, 0, 0.1908], ["N", "2a", 0.6272, 0, 0.9137], ["N", "2a", 0.8484, 0, 0.4473]], "relaxed_in": "r²SCAN", "starting_structure": "a calculated one, made by putting other elements into a structure from the Materials Project or the Crystallography Open Database and relaxing it with the learned potential PET-OMat", "slab": {"atoms": 90, "thickness_A": 20.9, "surface_cell": {"a": 6.58, "b": 8.16, "gamma": 90.0}}}, "ground_state": {"method": "r²SCAN", "program": "dft", "energy_above_hull_meV_per_atom": 14, "magnetic_order": "none"}, "notes_on_the_results": {"notes": ["Once relaxed, the slab seems to have an electric field inside, which tilts its levels from one face to the other. So its levels are unreliable, and aren't given as values.", "Relaxing moves Ga atoms by up to 1.1 Å, so the values are of a face that has rearranged, and may no longer end as it was cut.", "The slab has next to no gap, because its faces have states of their own or charge passes between them. Moments or a larger reconstruction could open a gap and lower the energy.", "The surface stress isn't converged with thickness: a thinner slab gives 0.8 N/m."]}, "run_times": {"this_property": ["The learned potential PET-OMat, first guess at the structure, which DFT may not use (9 atoms): 8 s on 4 vCPUs (Intel Xeon).", "The learned potential PET-OMat, screening and relaxations of candidate slabs, 5 runs (at most 128 atoms): from 58 s (1 face) to 7.6 min (13 faces) on 16 vCPUs (AMD EPYC), summing to 12 min.", "r²SCAN single point, 22 runs: from 12 s (63 atoms, 4 k-points, cell with vacuum) to 9.2 min (90 atoms, 63 k-points, cell with vacuum) on 16 vCPUs (Intel Xeon), summing to 44 min.", "r²SCAN single point, 6 runs: from 11 s (9 atoms, 135 k-points) to 26 s (18 atoms, 72 k-points) on 4 vCPUs (Intel Xeon), summing to 1.7 min.", "r²SCAN relaxation in a fixed cell, 5 runs (cell with vacuum): from 31 s (63 atoms, 4 k-points, 6 steps) to 5.6 min (90 atoms, 30 k-points, 2 steps) on 16 vCPUs (Intel Xeon), summing to 10 min.", "r²SCAN single point with band energies, 2 runs (bands at 20 k-points, cell with vacuum): 3.6 min (99 atoms, 9 k-points) and 8.7 min (90 atoms, 63 k-points) on 16 vCPUs (Intel Xeon).", "r²SCAN single point with band energies (9 atoms, 81 k-points, bands at 1 k-point): 9 s on 4 vCPUs (Intel Xeon).", "HSE06 single point with band energies (9 atoms, 81 k-points, bands at 1 k-point): 20 s on 16 vCPUs (Intel Xeon).", "HSE06 single point, 2 runs (cell with vacuum): 85 s (63 atoms, 4 k-points) and 6.4 min (54 atoms, 12 k-points) on 16 vCPUs (Intel Xeon).", "Together these used 23 vCPU-hours.", "These runs were for 6 cuts of its faces together."]}}